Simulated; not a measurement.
{"property": "capture of carriers at a defect's level", "host": "bixbyite In₂O₃", "formula": "In2O3", "space_group": "Ia-3", "defect": "C on a site of O next to Hf on a site of In", "symbol": "C_O–Hf_In", "level": "(+3/+2)", "lies_on": "site 2 of In's 2 kinds (6 O at a mean 2.19 Å in the crystal)", "series": ["Capture at the levels of C_O–Hf_In in bixbyite In₂O₃", "Capture at the (+3/+2) level of C_O in bixbyite In₂O₃, alone and with a neighbouring defect", "Capture at the (+3/+2) level of Hf_In in bixbyite In₂O₃, alone and with a neighbouring defect"], "method": "Every value is calculated by DFT, and not measured, in our plane-wave PAW DFT code. Each is under its method's name: the screened hybrid HSE06; DD-r²SCAN, which is r²SCAN with a share of 1/ε∞ = 0.232 of unscreened exact exchange; the middle-range hybrid HISS; or plain r²SCAN, whose gap is too narrow. The cell has 160 sites, on r²SCAN's lattice, with one mean-value k-point and smooth cutoffs centred on 510 eV (HSE06 and HISS) and 540 eV (DD-r²SCAN and r²SCAN). Each charge's start came from a search of many sites, shapes and spins in r²SCAN and HSE06, on an earlier build. HSE06 relaxed those starts. To find two states that a downhill path joins, one charge's structure is then given the other charge and relaxed. Each method relaxed both states at those spins, and followed each along the line through the minima, with closed shells kept unpolarised. Lower electronic states were searched for at both minima's structures, and not at the other points. The points take a looser SCF tolerance than the default, which moved a test's energy by under 0.2 meV. Where the carrier leaves its orbital on the defect, the difference of the two curves is extended as a straight line. Levels have Kumagai and Oba's correction (Phys. Rev. B 89, 195205), and count from that method's own band edges. The ions beyond the cell are added, as a second vibration that a point charge displaces, to the relaxation energies, Huang–Rhys factors, light, barriers and cross-sections. Cross-sections follow Alkauskas, Yan and Van de Walle (Phys. Rev. B 90, 075202), on each method's anharmonic curves. All take HSE06's electron–phonon coupling with the bands within 26 meV of the edge, uncorrected for the cell's charge, and a point charge's Sommerfeld factor at HSE06's harmonic mean mass. That analysis is by our own code. There is no spin–orbit coupling, dispersion term, vibrational entropy or narrowing of the gap by vibrations.", "lab_check": {"result": "This kind missed most of the marks that were set before it was compared with measurements. Only its levels passed. The figures are HSE06's, mostly for Si, Ge and GaN, and no gate oxide or silicon nitride was checked.", "levels": "Passed in HSE06 and DD-r²SCAN, and missed in the other two. 55 of 57 were found, and missed by 0.13 eV on average (10% of the gap), and by up to 0.67. DD-r²SCAN's missed by 0.13, HISS's by 0.18 and r²SCAN's by 0.28. Differences within a host missed by 0.14 eV, which is 90% of their mean size, though those over 0.2 eV had the right sign in 93% of pairs. The only three in oxides (Ga₂O₃ and ZnO) were all about 0.4 eV too shallow (34 to 71% of their depth). HSE06's gaps of GaN and AlN are 8% too narrow, and the other hybrids' 5 to 16% too wide. Oxides' gaps may be further off.", "relaxation_energies": "Missed. 20 were too large by 0.17 eV on average (53% of the measured mean), as an offset and not a factor, and the other hybrids' were larger still. In GaN about 0.07 eV of that comes from how the measured ones are defined. Changes within a host were good to 28%, and those over 0.1 eV had the right sign in 96% of pairs. Ten phonon energies were 37% too low, largely as they leave out the ions beyond the cell.", "light": "Missed. All 16 energies were too low, by 0.45 eV on average (17%; DD-r²SCAN's missed by 12% and HISS's by 11%) and by up to 1.3 in ZnO, though changes over 0.2 eV within a host all had the right sign. Ten widths in GaN were within 11% on average, but their order was unreliable.", "cross_sections": "Missed badly. 30 of 44 got a value. The 16 that release under three times their relaxation energy were off by a median factor of 10, and by up to 10⁵. The other 14 were off by a median factor of about 6,000, and by up to 10¹⁰ or more, nearly all too low, as were all 7 at attractive centres.", "barriers": "Missed. The cross-sections' own had a value for only 11, which missed by 0.02 eV on average, or as much as their size. Of the 16 classical barriers on the curves, 8 were under 0.1 eV, and the rest were 0.12 to 2.3 eV. So a high barrier or a small cross-section here doesn't show that the real capture is slow."}, "known_error": "A random sample, of 69 levels of 25 defects, was repeated in HSE06 in a cell about twice as large, at one k-point. In gaps over 2 eV the levels moved by 0.3% of the gap on average, the relaxation energies by 1.5% of their mean and the barriers by 5% of theirs. In narrower gaps those were 1.3%, 7% and 27%, the last mostly in a few cases. Cross-sections typically moved under twofold, but at worst by over 10⁵ (in Ge). By the later, fuller set of those repeats, about one in nine distances between the minima, and one in seven Huang–Rhys factors, moved by 10% or more. Searching 26 crossings in all coordinates changed their barriers by about 20% of their mean, and lowered 5 by over 0.1 eV. In a small cell, VASP's HSE06 repeated 172 sums of the two relaxation energies to 0.3% of their mean in the wider gaps, and to 0.5% in the narrower. In one more it ended in another electronic state, and was 55% higher. A barrier that rests on an extended curve is rough. Searching 61 defects again, with three times the random moves, found a lower state at 7 of their 183 stable charges (4%).", "definitions": "Q is the mass-weighted distance along the straight line from the higher charge's minimum (x = 0) to the lower's (x = 1). A charge's relaxation energy is its energy at the other's structure above its own minimum. Its phonon energy is from the cell's curvature along Q about that minimum, and its Huang–Rhys factor counts the phonons in its relaxation. A barrier on the curves is the least classical energy at which the two states meet, with the carrier at its band's edge. Tunnelling or a crossing off the line can make a real activation energy far lower, and a repulsive centre's field adds to it. Marcus's is (released − λ)²/4λ, for the mean relaxation energy λ, where the two are within twofold. A capture is inverted if it releases more than the final charge's relaxation energy. Light's energies are vertical ones, between the level and that band's edge. They're given where they lie in the gap and both charges keep the carrier on the defect, and don't show that it glows. A width is at half height, for a Gaussian. It takes one vibration along the line for all those in the cell, and so is narrower than they would give wherever soft and stiff ones both take part. A cross-section is for direct capture by many phonons alone, into one final structure, and is the coefficient over √(3kT/m), with the density-of-states mass. It leaves out capture through excited or hydrogen-like states, other vibrations, Auger capture and light, so a real one can be far larger. The carrier is taken to be in its band, though many oxides trap holes by themselves. A host's atom between the sites, with an empty site beside it, has sometimes just swung aside by about 1 Å, with its bonds whole. A small v is a vacancy.", "notes_with_values_in_HSE06_unless_they_name_another_method": ["In this host HSE06 traps a hole with no defect, about 0.12 eV from its band's edge. So a defect binds one only by as much as its level is deeper than that.", "Some of these results are doubtful; see the notes after them."], "band_gap_eV": {"HSE06": 2.6, "DD-r²SCAN": 3.52, "HISS": 3.55, "r²SCAN": 1.67}, "level_above_valence_band_eV": {"HSE06": 1.9, "DD-r²SCAN": 2.3, "HISS": 2.43, "r²SCAN": 1.07}, "distance_between_the_minima_u½Å": {"HSE06": 3.93, "DD-r²SCAN": 3.82, "HISS": 3.8, "r²SCAN": 3.88}, "longest_move_of_an_atom_Å": {"HSE06": 0.3, "DD-r²SCAN": 0.29, "HISS": 0.29, "r²SCAN": 0.3}, "part_of_each_relaxation_energy_from_ions_beyond_the_cell_eV": 0.22, "states": [{"charge": 3, "net_spin_μB": 0, "structure_in_HSE06": "One C lies between the sites, with 1 O at 1.27 Å and 2 In at 2.14 to 2.31 Å. One Hf lies 0.30 Å from a 6-fold site of In, with 6 O at 2.01 to 2.20 Å. A 4-fold site of O is empty, 1.23 Å from the C and 4.24 Å from the Hf. Those two atoms are 3.08 Å apart. Of the host's other atoms, these have drawn apart: In–O from 2.23 to 3.10 Å.", "relaxation_energy_eV": {"HSE06": 1.21, "DD-r²SCAN": 1.27, "HISS": 1.34, "r²SCAN": 1.04}, "phonon_energy_meV": {"HSE06": 24, "DD-r²SCAN": 26, "HISS": 27, "r²SCAN": 23}, "Huang_Rhys_factor": {"HSE06": 44.0, "DD-r²SCAN": 44.0, "HISS": 45.0, "r²SCAN": 39.0}}, {"charge": 2, "net_spin_μB": 1, "structure_in_HSE06": "One C lies between the sites, with 1 O at 1.39 Å and 2 In at 2.11 to 2.29 Å. One Hf lies on a 6-fold site of In, with 6 O at 2.01 to 2.21 Å. A 4-fold site of O is empty, 1.07 Å from the C and 4.12 Å from the Hf. Those two atoms are 3.13 Å apart. Of the host's other atoms, these have drawn apart: In–O from 2.23 to 3.12 Å.", "relaxation_is_a_rough_one_from_an_extended_curve_in": "HSE06, DD-r²SCAN and r²SCAN", "relaxation_energy_eV": {"HSE06": 1.12, "DD-r²SCAN": 1.21, "HISS": 1.25, "r²SCAN": 1.03}, "phonon_energy_meV": {"HSE06": 23, "DD-r²SCAN": 25, "HISS": 25, "r²SCAN": 22}, "Huang_Rhys_factor": {"HSE06": 42.0, "DD-r²SCAN": 43.0, "HISS": 44.0, "r²SCAN": 39.0}}], "electron_capture": {"reaction": "C_O–Hf_In(+3) + e⁻ → C_O–Hf_In(+2)", "centre": "attractive", "energy_released_eV": {"HSE06": 0.7, "DD-r²SCAN": 1.22, "HISS": 1.11, "r²SCAN": 0.6}, "barrier_rests_on_an_extended_curve_in": "HSE06, DD-r²SCAN and r²SCAN", "barrier_on_the_curves_eV": {"HSE06": 0.05, "DD-r²SCAN": 0.0, "HISS": 0.0, "r²SCAN": 0.05}, "Marcus's_barrier_eV": {"HSE06": 0.05, "DD-r²SCAN": 0.0, "HISS": 0.01, "r²SCAN": 0.04}, "absorbed_light_that_frees_the_carrier_eV": {"HSE06": 1.91, "DD-r²SCAN": 2.49, "HISS": 2.45, "r²SCAN": 1.64}, "doubts_on_the_cross_section": "An attractive centre often captures much faster through its hydrogen-like states.", "direct_multiphonon_cross_section_at_300_K_cm²": {"HSE06": 4.1e-15, "DD-r²SCAN": 2.4e-14, "HISS": 1.9e-14, "r²SCAN": 3.7e-15}, "its_range_among_the_hybrids_in_decades": 0.8, "in_HSE06": {"coupling_eV_per_u½Å": 0.0077, "coupling_taken_at": "C_O–Hf_In(+2)", "Sommerfeld_factor_at_300_K": 22.0, "coefficient_at_300_K_cm³_per_s": 1e-07, "cross_section_cm²": {"150 K": 4.5e-15, "450 K": 3.5e-15}, "its_activation_energy_near_300_K_eV": -0.01}}, "hole_capture": {"reaction": "C_O–Hf_In(+2) + h⁺ → C_O–Hf_In(+3)", "centre": "repulsive", "energy_released_eV": {"HSE06": 1.9, "DD-r²SCAN": 2.3, "HISS": 2.43, "r²SCAN": 1.07}, "barrier_on_the_curves_eV": {"r²SCAN": 0.0}, "Marcus's_barrier_eV": {"HSE06": 0.12, "DD-r²SCAN": 0.23, "HISS": 0.25, "r²SCAN": 0.0}, "emitted_light_eV": {"HSE06": 0.7, "DD-r²SCAN": 1.03, "HISS": 1.09}, "its_width_at_0_K_eV": {"HSE06": 0.45, "DD-r²SCAN": 0.46, "HISS": 0.48}, "doubts_on_the_cross_section": "A point charge overstates the repulsion of so heavy or weakly screened a carrier.", "direct_multiphonon_cross_section_at_300_K_cm²": {"HSE06": "under 1e-24", "DD-r²SCAN": "under 1e-24", "HISS": "under 1e-24"}, "in_HSE06": {"coupling_eV_per_u½Å": 0.0056, "coupling_taken_at": "C_O–Hf_In(+2)", "Sommerfeld_factor_at_300_K": 2.3e-10}}, "agreement_between_methods": {"the_level_lies": {"in the gap's upper half": "HSE06, DD-r²SCAN, HISS and r²SCAN"}, "the_lower_barrier_on_the_curves_is": {"the electron's": "HSE06, DD-r²SCAN and HISS", "neither, within 0.05 eV or both too high": "r²SCAN"}, "the_electron's_capture_is": {"not inverted": "HSE06, HISS and r²SCAN", "inverted": "DD-r²SCAN"}, "the_hole's_capture_is": {"inverted": "HSE06, DD-r²SCAN, HISS and r²SCAN"}, "range_of_λ_among_the_hybrids_as_percent_of_its_mean": 11}, "atoms_in_HSE06": {"orbital_that_takes_the_carrier": "By Löwdin's projections at x = 0.5 and one k-point, which can make like atoms differ, it has 54% on C1 (mostly p), 16% on O1 (mostly p) and 7% on In4 (mostly p), and 2% on the half of the atoms that is furthest from the defect.", "bonds_and_near_distances_that_change_most_Å_from_+3_to_+2": ["In5–O1 2.656 → 2.348", "C1–O1 1.266 → 1.392", "In7–O10 2.259 → 2.172", "In4–O12 2.106 → 2.185", "In6–O9 2.199 → 2.145", "In1–O11 2.122 → 2.167"], "columns": "atom | place at x = 0, in Å from the defect's middle | move to x = 1, in Å | moments at x = 0 and 1, in μB | Bader charges likewise", "nearest_atoms": ["C1 | -0.51 -0.07 -0.43 | -0.27 0.09 0.10 | 0.00 0.51 | 0.25 -0.29", "Hf1 | 2.11 0.72 0.99 | -0.12 0.03 -0.05 | 0.00 0.01 | 2.74 2.75", "O1 | 0.28 0.87 -0.12 | -0.16 0.16 0.11 | 0.00 0.15 | -1.30 -1.28", "O2 | 3.52 1.56 2.15 | -0.06 -0.02 -0.04 | 0.00 0.00 | -1.34 -1.35", "O3 | 1.01 -0.68 1.93 | -0.01 0.00 0.00 | 0.00 0.00 | -1.34 -1.34", "O4 | 3.03 -0.72 -0.10 | -0.04 0.02 -0.01 | 0.00 0.00 | -1.35 -1.35", "O5 | 2.90 1.96 -0.56 | 0.01 0.01 -0.02 | 0.00 0.00 | -1.35 -1.35", "In1 | -0.77 0.45 -2.48 | 0.03 -0.04 0.09 | 0.00 0.05 | 1.75 1.73", "O6 | 0.79 2.05 2.15 | -0.01 0.01 0.10 | 0.00 0.00 | -1.34 -1.34", "In2 | -0.53 -2.04 0.80 | -0.01 0.06 -0.02 | 0.00 0.04 | 1.84 1.81", "In3 | -2.90 -2.19 -1.83 | 0.01 0.01 -0.01 | 0.00 0.00 | 1.93 1.93", "In4 | -3.30 0.23 0.96 | 0.17 -0.04 -0.10 | 0.00 0.09 | 1.93 1.90", "O7 | -4.14 -1.03 -0.59 | -0.02 -0.03 -0.03 | 0.00 0.02 | -1.30 -1.30", "O8 | -2.01 -3.29 -0.22 | -0.01 0.00 -0.01 | 0.00 0.00 | -1.30 -1.30", "O9 | -1.97 -1.02 2.15 | 0.03 -0.03 0.10 | 0.00 0.02 | -1.30 -1.30", "O10 | -2.00 1.69 1.76 | -0.04 0.02 0.10 | 0.00 0.03 | -1.29 -1.30", "In5 | -0.64 3.13 0.92 | -0.01 -0.08 -0.02 | 0.00 0.01 | 1.96 1.98", "O11 | -2.02 2.10 -2.98 | 0.01 -0.02 0.00 | 0.00 0.00 | -1.30 -1.31", "O12 | -4.78 -0.66 2.17 | 0.06 0.03 -0.04 | 0.00 0.00 | -1.30 -1.31", "In6 | -3.50 -2.06 3.34 | 0.01 0.01 0.01 | 0.00 0.00 | 1.98 1.97", "In7 | -2.85 3.03 3.37 | 0.00 0.00 0.01 | 0.00 0.00 | 1.97 1.98"]}, "curves_in_HSE06": {"columns": "x | Q in u½Å | the cell's energy in eV above its own minimum, of C_O–Hf_In(+3) | of C_O–Hf_In(+2). Brackets mark a point that the curve leaves out, as one charge's electrons are changing their state there or before it, and a dash one that wasn't obtained.", "points": ["-1.46 | -5.73 | 2.582 | (3.069)", "-1.08 | -4.24 | 1.403 | (2.022)", "-0.72 | -2.84 | 0.613 | (1.231)", "-0.37 | -1.44 | 0.152 | (0.772)", "0.00 | 0.00 | 0.000 | (0.619)", "0.25 | 0.98 | 0.066 | 0.518", "0.50 | 1.97 | 0.259 | 0.238", "0.75 | 2.95 | 0.567 | 0.061", "1.00 | 3.93 | 0.984 | 0.000", "1.38 | 5.43 | 1.814 | 0.156", "1.74 | 6.82 | (2.773) | 0.631", "2.06 | 8.11 | (3.891) | 1.442", "2.37 | 9.33 | – | 2.692"]}, "host_crystal": {"primitive_cell_Å": ["5.0785 5.0785 5.0785", "5.0785 -5.0785 -5.0785", "-5.0785 5.0785 -5.0785"], "supercell_matrix": [[-1, 1, 0], [-1, -1, -2], [-1, -2, -1]], "nearest_image_Å": 14.4, "means_over_directions_in_r²SCAN": {"optical_permittivity": 4.31, "static_permittivity": 10.5, "mean_longitudinal_optical_phonon_meV": 70}, "masses_of_one_band_and_valley_in_HSE06": {"electron": {"density_of_states": 0.22, "harmonic_mean": 0.22}, "hole": {"density_of_states": 5.0, "harmonic_mean": 4.4}}}, "notes_on_the_results": {"notes_with_values_in_HSE06_unless_they_name_another_method": ["In C_O–Hf_In(+3), C has left its site.", "C_O–Hf_In(+3) is never the lowest charge (a negative U), by at least 0.06 eV: +5 and +2 are equal at 1.96 eV from the valence band's edge.", "In the search for starts C_O–Hf_In(+3) had another spin within 0.1 eV, so its spin is undecided.", "In r²SCAN the search's lowest C_O–Hf_In(+3) had a net spin of 2 μB, but that method's values here are at HSE06's spin.", "At its own structure C_O–Hf_In(+3) has a lower electronic state than the one whose values are given: by 0.03 eV in DD-r²SCAN (net spin 0 μB).", "At the other charge's structure C_O–Hf_In(+3) has a lower electronic state than the one whose values are given: by 0.21 eV in HSE06 (net spin 2 μB), 0.30 eV in DD-r²SCAN (net spin 0 μB), 0.19 eV in HISS (net spin 0 μB) and 0.30 eV in r²SCAN (net spin 2 μB).", "In C_O–Hf_In(+2), C has left its site.", "At the other charge's structure C_O–Hf_In(+2) has a lower electronic state than the one whose values are given: by 0.07 eV in HISS (net spin 1 μB).", "In the search for starts this pair at +3 and +2 lay above its separated parts at every Fermi level, so there it isn't bound, and would last only while they can't move.", "When the lowest C_O–Hf_In(+3) was given an electron, a carrier stayed spread over the cell as it relaxed."]}, "run_times": ["HSE06 relaxation and search for lower electronic states in our DFT code, 4 runs (160 atoms): 25 to 51 s each on one H100.", "HSE06 in our DFT code: both charges' relaxations, the points of both curves, and the searches for lower electronic states (160 atoms): 322 s on one H100.", "HSE06 relaxation of the perfect supercell, and band edges in the primitive cell, in our DFT code (160 atoms): 18 s on one H200.", "HSE06 electron–phonon couplings with the band edges in our DFT code (160 atoms): 212 s on one H100.", "DD-r²SCAN in our DFT code: both charges' relaxations, the points of both curves, and the searches for lower electronic states (160 atoms): 675 s on one H100.", "DD-r²SCAN relaxation of the perfect supercell, and band edges in the primitive cell, in our DFT code (160 atoms): 17 s on one H100.", "HISS in our DFT code: both charges' relaxations, the points of both curves, and the searches for lower electronic states (160 atoms): 391 s on one H100.", "HISS relaxation of the perfect supercell, and band edges in the primitive cell, in our DFT code (160 atoms): 38 s on one H200.", "r²SCAN in our DFT code: both charges' relaxations, the points of both curves, and the searches for lower electronic states (160 atoms): 1,483 s on 32 vCPUs (Intel Xeon 6975P-C).", "r²SCAN relaxation of the perfect supercell, and band edges in the primitive cell, in our DFT code (160 atoms): 28 s on 32 vCPUs (AMD EPYC)."]}